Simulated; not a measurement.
{"formula": "SrCa3Pt2", "space_group": "Pmc2_1", "property": "optical response and colour of a metal", "method": {"name": "r²SCAN", "program": "dft", "known_error": "In our tests on 21 metals, its reflectance near 633 nm missed the measured one by 4 percentage points in the median, but by 19 to 28 in copper, TiN and AuAl₂, and in an earlier test by 38 in VN."}, "notes": ["The spectrum is that of independent particles, without local fields or spin–orbit coupling. The free electrons' damping isn't calculated, but taken as 0.1 eV. The transitions between bands are smeared by 0.1 eV, and their lifetimes, which would smooth peaks and dips, are left out.", "A reflectance is a flat surface's at normal incidence, and the colour is that of its mirror reflection in daylight. They and ε are means over polarisations. The film is free-standing and has that mean ε, and the sunlight is AM1.5G. The sphere is far smaller than the wavelength, and a value for a range is a mean over photon energy. The dip is the lowest clear local minimum from 390 to 750 nm, and its place is only rough.", "The lowest plasmon is taken as the first energy at which ε₁ rises through zero with an ε₂ under 2, or under 5 if that zero is sharp. The strongest peak of energy loss can lie far higher. Over 8 eV ε₁ often grazes zero, so the plasmon can be many eV wide, and another zero could have counted. Its energy hasn't been tested against measurement."], "values": {"unscreened_plasma_energy_of_free_electrons_eV": 2.5, "polarisation_of_plasmon_and_onset": "none, as they are those of the mean ε", "lowest_plasmon_eV": 9.59, "interband_onset_eV": null, "reflectance_percent": {"450 nm": 31, "550 nm": 60, "633 nm": 65, "650 nm": 65}, "permittivity_at_633_nm": {"ε1": -8.9, "ε2": 12}, "dip_in_reflectance": {"wavelength_nm": 430, "reflectance_percent": 26}, "interband_ε2": {"0.5 eV": 35, "0.75 eV": 33, "1 eV": 31, "1.25 eV": 33, "1.5 eV": 27, "2 eV": 11, "3 eV": 4.9, "5 eV": 6.5}, "plasmonic_quality_−ε1/ε2_at_633_nm": 0.76, "colour_CIELAB": {"L*": 81, "a*": -6, "b*": 26, "C*": 26}, "sunlight_absorbed_by_an_opaque_piece_percent": 43, "daylight_through_a_10_nm_film_percent": 45, "width_of_hyperbolic_range_eV": 0.0, "absorption_of_a_small_sphere_in_water_um2_per_um3": {"400 to 700 nm": 35, "700 to 1350 nm": 5.0}, "mean_interband_ε2_from_800_to_2500_nm": 32}, "structure": {"cell": {"a": 4.519, "b": 9.19, "c": 7.841}, "sites": [["Sr", "2a", 0, 0.0822, 0], ["Ca", "2a", 0, 0.3225, 0.3788], ["Ca", "2b", 0.5, 0.1894, 0.6686], ["Ca", "2b", 0.5, 0.4211, 0.0508], ["Pt", "2a", 0, 0.3751, 0.7586], ["Pt", "2b", 0.5, 0.1317, 0.2898]], "relaxed_in": "r²SCAN", "starting_structure": "a calculated one from the Alexandria database"}, "ground_state": {"method": "r²SCAN", "program": "dft", "energy_above_hull_meV_per_atom": 11, "magnetic_order": "none"}, "notes_on_the_results": {"notes": ["The mean ε₁ first rises through zero at 0.48 eV, but with an ε₂ of 41 that is too damped to count as a plasmon. The lowest zero that is sharp, or has little loss, is the plasmon at 9.59 eV. By axis, the lowest plasmons are: 2.76 eV (a zero at 0.53 eV is too damped) along a, none under 8 eV (a zero at 0.45 eV is too damped) along b and none under 8 eV (a zero at 0.45 eV is too damped) along c.", "Up to 8 eV, the mean ε₂ of the transitions between bands has a local peak of 7.1 at 3.9 eV. It is already over 1 at 0.3 eV, the lowest energy that is looked at, so no onset is given. A clear window, in which it stays under 1 just above the plasmon, is looked for only where the plasmon lies under 5 eV.", "At 633 nm, depending on the polarisation, it reflects 64% along a, 67% along b and 63% along c, a contrast of 4 points.", "Between 0.5 and 5 eV, a small sphere of it in water absorbs with its most prominent peak at 2.60 eV, where its cross-section for each volume is 64 μm² per μm³ and ε is −2.7 + 3.2i for the polarisation that absorbs most. The sphere's plasmon needs ε₁ near −3.5 and a small ε₂.", "From 4.31 eV to 4.98 eV, ε₁ is negative for one polarisation and positive for another, and that is the widest of several such stretches. But to count as hyperbolic it has to be larger in size than ε₂ in both, and no such range is 0.05 eV wide. Within that stretch it comes nearest at 4.55 eV, where ε is 0.69 + 5.3i along a, −0.61 + 4.8i along b and −0.06 + 5.7i along c."]}, "run_times": {"this_property": ["r²SCAN single point with independent-particle optics (12 atoms, 200 k-points, 100-point k-mesh for the optics, 227 bands, k·p interpolation between the k-points): 2.2 min on 4 vCPUs (AMD EPYC)."]}}